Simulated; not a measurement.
{"formula": "MgPdTi6S12", "space_group": "C2/m", "property": "band gap", "method": {"name": "HSE06, without phonons or spin–orbit coupling", "program": "dft", "known_error": "In our tests HSE06 closed several narrow gaps, of up to 0.3 eV, and an optical one of 0.75 eV. A zero can also be false where the real crystal has a lower symmetry."}, "notes": ["The calculation keeps the crystal's symmetry, so it could miss a gap that needs orbitals or charges to order, or atoms to pair."], "values": {"band_gap_eV": 0.0}, "structure": {"cell": {"a": 13.51, "b": 10.269, "c": 5.938, "beta": 115.98}, "sites": [["Mg", "2a", 0, 0, 0], ["Pd", "2d", 0, 0.5, 0.5], ["Ti", "4i", 0.26, 0, 0.2549], ["Ti", "8j", 0.2467, 0.3337, 0.2539], ["S", "4i", 0.135, 0, 0.4641], ["S", "4i", 0.3709, 0, 0.0285], ["S", "8j", 0.1294, 0.3294, 0.4623], ["S", "8j", 0.1352, 0.1649, 0.967]], "relaxed_in": "r²SCAN", "starting_structure": "a guess, made by putting other elements into another crystal's structure, and relaxing or resizing it with learned potentials"}, "ground_state": {"method": "r²SCAN", "program": "dft", "energy_above_hull_meV_per_atom": 5, "band_gap_eV": 0.0, "magnetic_order": "none"}, "run_times": {"this_property": ["HSE06 single point with band energies (20 atoms, 45 k-points, bands at 12 k-points): 47 s on 16 vCPUs (AMD EPYC).", "HSE06 single point (20 atoms, 45 k-points): 29 s on 16 vCPUs (AMD EPYC).", "Together these used 20 vCPU-minutes."]}}